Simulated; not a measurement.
{"film": "amorphous InGaZnO₄ (cooled at 3 K/ps)", "defect": "one added H", "series": "Added H atoms in amorphous InGaZnO₄ (cooled at 3 K/ps), from site to site", "method": "Plane-wave PAW DFT in our DFT code, at the one k-point (¼, ¼, ¼) and at the film's own fixed lattice. r²SCAN found the structures, with the middle of a smooth cutoff at 330 eV in the searches and then at 540 eV. HSE06, DD-PBE0 and HISS are single points at those structures, at 510 eV. DD-PBE0 has 1/ε∞ = 0.275 of exact exchange, by the film's calculated ε∞, and HISS is a double range-separated hybrid. An even number of electrons was relaxed without spin, and then tested for a lower magnetic state in r²SCAN, but in the hybrids only at saddles with a narrow gap. \"HSE06, relaxed\" is no single point, but has each structure converged again in HSE06. At each charge DFT relaxed starting structures about the site, and for a full shell that stayed there a learned potential proposed more. The lowest form at the site was taken, which needn't be the lowest in the cell. Where hops were searched, it then settled, step by step, into any lower minimum that it reaches with its electrons kept, either over less than 0.2 eV or, if that minimum is no hop away, by a way no higher than its lowest hop. Values are for the settled form unless they say otherwise. H was searched throughout one sphere, of radius 3.5 Å about an O, so its forms lie at different places. At +1 it's a hydroxyl. At −1 it was searched as H⁻ on metal, and separately as a hydroxyl beside two electrons that metals trap within 4.2 Å of the H, and a level takes the lower of those in each method unless it says otherwise. That second search mostly began by drawing two metals together as the O between them made way. It had no learned potential, hops or settling, so how fast its form arises is unknown, and charge 0 wasn't started from it. A formation energy has the Fermi level at the conduction edge, counts O from ½O₂ and H from ½H₂ at rest, and has Kumagai and Oba's correction for a charge's images. A level (q/q′) is the Fermi level at which those charges tie. Levels are counted from the same method's conduction edge in the perfect cell, with its atoms at rest, so a negative one is in the gap and a positive one in the band. That edge is at Γ, from a 2×2×2 mesh. Electrons that spread over more than a quarter of the atoms are the band's, and give no value. Atoms' shares and charges, lengths and harmonic wavenumbers are r²SCAN's. A free energy adds the ideal gas and three modes for each atom that comes or goes, and no other change in the film's vibrations or edges. To see whether the glass itself had relaxed, each full shell's form was undone, with any missing O put back in the best of up to 25 holes. A form one hop away wasn't, and may include such a gain. It's the end of one of the lowest few hops, and others may end lower. In, Ga and Zn count as bonded to O within 2.65, 2.35 and 2.5 Å, and to H within 2.45, 2.2 and 2.25. A bond to O is broken or made if it passes that by 0.15 Å on both sides. Coordinates are in Å from the O, the vacant site, the H or the middle of two H.", "film's_making": "The film is modelled by 8 cubic, periodic and stoichiometric cells of 168 atoms, with no surface and no hydrogen of their own. A learned potential cooled each from a melt, at 3 K/ps from 1,900 to 700 K, at no pressure. r²SCAN relaxed the cells to zero pressure, though a cube keeps a shear stress of about 1 GPa, and aged them: it put a vacancy (neutral, and +2) or a proton at each O, or a hydride beside each metal atom, relaxed, undid that and relaxed again, and kept any form that was over 0.04 eV lower with no O–O or metal–metal bond. A wider search can still find lower ones. A sputtered or ALD film isn't made so, and its structure may differ.", "known_errors": "At 34 sites r²SCAN's search was repeated with twice the effort and another seed. Of their 60 forms, 49 kept their energy within 0.05 eV. Seven came out lower, by up to 0.4 eV (about 30% of r²SCAN's gap), and four higher, by up to 0.75. Forms in five compositions were relaxed again in cells eight times as large, in r²SCAN at the lower cutoff and with no new search. Some bare vacancies then gave their electrons to the band, and fell by 0.4 to 1.5 eV (30% of r²SCAN's gap or more), so the small cell can hold forms that a film wouldn't. They were all three neutral ones whose filled level lay within 0.3 eV of the conduction edge, three of 13 from there to 0.7, and seven of nine at +1 within 0.6, but none of 13 deeper forms. With electrons kept at the defect, 39 levels moved by 0.05 eV (root mean square; 4% of that gap), and 81 formation energies by 0.06, but 20 others, in which more than five atoms move over 0.5 Å, by 0.18 (15%). At the same structures, 16 r²SCAN levels differed in VASP by 0.04 eV, and 40 formation energies by 0.07 (root mean squares; 3 and 5% of the gap). From each method's conduction edge, 29 levels lay on average 0.57 eV higher in r²SCAN than in the RPA with G₀W₀'s edge, and 0.40 higher in HSE06 (19 and 14% of G₀W₀'s gap). DD-PBE0's and HISS's differed from the RPA's by 2 and 5% of it (root mean squares), though their gaps are 17% wider. Those tests were made before the hydroxyl was searched at −1. With about twice the starts its energy stayed within 0.05 eV at 17 of 24 sites, fell at six, by up to 0.3 eV (about 25% of r²SCAN's gap), and rose at one, by 0.4. A site then also starts from the whole cell's other minima, which lowered about one in eight, by a median of 0.3 eV and up to 1.2. Others may be missed by as much. In cells eight times as large, 20 forms with two electrons trapped beside one H were relaxed again too. Five of the nine whose filled level lay over r²SCAN's conduction edge or within 0.3 eV of it gave them to the band, but none of 11 deeper ones. With their electrons kept, their levels moved by 0.05 eV (root mean square; 3% of r²SCAN's gap). With the hydroxyl, 13 r²SCAN levels differed in VASP by 0.02 eV (2% of the gap), and 11 lay on average 0.57 eV over the RPA's, HSE06's 0.36 over, DD-PBE0's 0.04 under and HISS's 0.06 over (19, 12, 1 and 2% of G₀W₀'s gap). The correction for images puts its whole charge at the H, which by a model of two point charges lowers its level by about 0.02 eV.", "lab_check": "We found no measured thermodynamic level or formation energy of this defect in an amorphous film, so those and their trends with composition are unchecked. r²SCAN and HSE06 make H a shallow donor in crystalline ZnO, In₂O₃ and β-Ga₂O₃, as H or muonium is observed to be, while DD-PBE0 and HISS put its (+1/−1) level 0.3 eV under β-Ga₂O₃'s conduction edge. In dense amorphous InGaZnO₄ each method makes the lowest H⁺ stabler than the lowest H⁻ up to the conduction edge, in all eight cells, and in HSE06 no neutral atom was stable at any of 58 sites, as measured carriers and muons imply. A hydroxyl beside two trapped electrons, which was searched after that check, is stabler than the cell's lowest H⁺ at the edge in one of them in DD-PBE0 and HISS, and in none in r²SCAN or HSE06. With no bar set, H⁻'s filled level there (at the 50 or so sites where it stood out from the valence band) was on average 27% shallower in HSE06 than a measured state that grows with H but may be OH's, and 3 to 6% deeper in HISS and DD-PBE0. Five of hydrogen's harmonic wavenumbers in crystalline ZnO and In₂O₃ were 5.3% from measured ones in r²SCAN (root mean square, with the stretches' anharmonicity taken out), which just misses our bar of 5%. HSE06's gap of amorphous InGaZnO₄ is 21% under measured ones, and DD-PBE0's and HISS's are 8 to 9% over.", "cell": {"atoms": "In24 Ga24 Zn24 O96", "side_Å": 12.9, "film's_density_g/cm³": 5.88}, "site": "cell 6, site 91, an O that was chosen at random, apart from its cell's others", "cell's_gap_eV": {"r²SCAN": 1.44, "HSE06": 2.57, "DD-PBE0": 3.51, "HISS": 3.5, "HSE06, relaxed": 2.64}, "calculated_static_permittivity_in_the_correction": 12.8, "charges": [{"charge": "+1", "starting_structures": "56, of which 10 went to another place or bonding", "hydrogen_is": "a hydroxyl", "hydrogen": [{"nearest_O_Å": 0.974, "next_O_Å": 2.02, "between_those_O_Å": 2.7, "nearest_O's_metals": "Zn at 2.10 Å (4 O), In at 2.17 Å (5 O), In at 2.65 Å (6 O)", "Bader_charge_e": 0.59}], "from_the_chosen_site_Å": 2.33, "film's_change": {"furthest_move": "O by 0.78 Å", "move_over_0.5_Å": "1 O", "bonds_broken": "1 Ga–O and 1 Zn–O", "bonds_made": "1 Zn–O"}, "atoms_within_3.5_Å_xyz": "H 0.00 0.00 0.00; O 0.44 -0.83 0.25; O 0.90 1.81 -0.06; Ga 2.10 0.75 0.92; Zn -1.21 -2.08 0.65; In 1.77 -1.41 -1.36; O -1.69 -0.68 1.94; O 1.06 0.90 2.52; In 0.28 -0.98 2.89; Zn 1.41 2.04 -1.89; Zn -2.97 0.47 0.97; O 0.15 -2.30 -2.26; O 3.25 -0.24 -0.17; O -1.91 1.02 -2.52; In 0.11 3.05 1.41; O 2.24 0.24 -2.55", "H's_wavenumbers_cm⁻¹": [3598, 920, 800], "formation_energy_eV": {"r²SCAN": -0.87, "HSE06": -0.69, "DD-PBE0": -0.32, "HISS": -0.44, "HSE06, relaxed": -0.67}, "of_which_the_images'_correction_in_r²SCAN_eV": 0.12, "to_add_for_a_free_energy_eV": {"for its H, against 0.05 bar of H₂": {"100 °C": 0.45}}}, {"charge": "0", "searched_without": "any start from the hydroxyl beside trapped electrons, which with one electron may be a form too, and the lowest", "starting_structures": "2, of which 1 gave electrons to the conduction band", "hydrogen_is": "H on metal", "hydrogen": [{"nearest_O_Å": 2.521, "its_metals": "Zn at 1.82 Å (4 O)", "Bader_charge_e": -0.07}], "from_the_chosen_site_Å": 2.47, "film's_change": {"furthest_move": "O by 0.79 Å", "move_over_0.5_Å": "1 O", "bonds_broken": "1 Ga–O and 1 Zn–O", "bonds_made": "1 Zn–O"}, "formation_energy_eV": {"r²SCAN": 2.06, "HSE06": 2.3, "DD-PBE0": 2.3, "HISS": 2.27, "HSE06, relaxed": 2.28}}, {"charge": "−1", "searched_as": "H⁻ on metal", "starting_structures": "45, of which 6 went to another place or bonding and 7 gave electrons to the conduction band", "hydrogen_is": "H on metal", "hydrogen": [{"nearest_O_Å": 2.357, "its_metals": "Zn at 1.59 Å (4 O), Ga at 1.74 Å (4 O)", "Bader_charge_e": -0.45}], "from_the_chosen_site_Å": 3.64, "film's_change": {"furthest_move": "O by 0.96 Å", "move_over_0.5_Å": "1 O, 1 In and 1 Ga", "bonds_broken": "2 In–O, 1 Ga–O and 1 Zn–O", "bonds_made": "1 In–O, 1 Ga–O and 1 Zn–O"}, "atoms_within_3.5_Å_xyz": "H 0.00 0.00 0.00; Zn -0.50 1.45 -0.42; Ga 1.01 -0.73 1.21; O 0.70 -2.24 0.24; O -0.29 -0.10 2.45; O -0.88 0.65 -2.21; O 2.63 -0.18 0.29; O 1.08 2.28 0.99; O -2.27 1.71 0.84; Zn -1.13 -2.78 -0.01; Ga -1.50 1.28 2.55; In 2.62 -0.79 -1.76; Ga 2.76 1.64 0.58; O 2.19 1.39 -2.03", "H's_wavenumbers_cm⁻¹": [1902, 937, 558], "highest_filled_Kohn–Sham_level_with_over_8%_on_H,_where_near_or_over_the_valence_edge_eV": {"r²SCAN": -0.99, "HSE06": -1.95, "DD-PBE0": -2.86, "HISS": -2.75, "HSE06, relaxed": -2.0}, "formation_energy_eV": {"r²SCAN": 1.19, "HSE06": 0.99, "DD-PBE0": 0.56, "HISS": 0.44, "HSE06, relaxed": 0.95}, "of_which_the_images'_correction_in_r²SCAN_eV": 0.1, "to_add_for_a_free_energy_eV": {"for its H, against 0.05 bar of H₂": {"100 °C": 0.32}}}, {"charge": "−1", "searched_as": "a hydroxyl beside two trapped electrons", "starting_structures": "98, of which 39 gave electrons to the conduction band, 7 went to another place or bonding and 6 trapped their charge elsewhere in the film", "hydrogen_is": "a hydroxyl", "hydrogen": [{"nearest_O_Å": 0.967, "next_O_Å": 2.08, "between_those_O_Å": 3.02, "nearest_O's_metals": "Zn at 2.00 Å (3 O), In at 2.08 Å (6 O)", "Bader_charge_e": 0.56}], "trapped_electrons": {"of_the_highest_filled_level": "In with 4 O has 25% (and gains 0.81 e), Zn with 3 O has 16% (and gains 0.23 e)", "closest_of_those_metals": "In–Zn at 2.63 Å, against 3.61 in the perfect film"}, "from_the_chosen_site_Å": 3.33, "film's_change": {"furthest_move": "In by 1.61 Å", "move_over_0.5_Å": "2 In, 1 Zn and 6 O", "bonds_broken": "4 In–O, 1 Ga–O and 3 Zn–O", "bonds_made": "3 In–O and 2 Zn–O"}, "atoms_within_3.5_Å_xyz": "H 0.00 0.00 0.00; O 0.59 0.12 0.75; O -1.53 -0.71 -1.22; Zn -0.59 0.65 2.29; In 2.32 0.93 -0.09; Zn -0.99 -2.28 -0.34; In -2.51 0.46 0.49; Zn -0.38 0.24 -2.56; O 1.12 1.29 -2.01; O 0.30 -3.21 0.73; O 1.69 2.99 0.27; O -0.94 2.63 2.07", "H's_wavenumbers_cm⁻¹": [3668, 1012, 543], "trapped_electrons'_Kohn–Sham_level_eV": {"r²SCAN": -0.2, "HSE06": -0.76, "DD-PBE0": -1.59, "HISS": -1.22, "HSE06, relaxed": -0.9}, "formation_energy_eV": {"r²SCAN": 0.66, "HSE06": 0.42, "DD-PBE0": 0.02, "HISS": 0.09, "HSE06, relaxed": 0.34}, "of_which_the_images'_correction_in_r²SCAN_eV": 0.13, "relaxed_at_+1,_in_r²SCAN_at_the_lower_cutoff": {"over_the_form_given_at_+1_eV": 1.24, "film's_furthest_atom_from_its_first_place_Å": 2.24}}], "level_(+1/−1)_from_the_conduction_edge_eV": {"r²SCAN": 0.76, "HSE06": 0.55, "DD-PBE0": 0.17, "HISS": 0.27, "HSE06, relaxed": 0.5}, "that_level_with_each_form_at_−1_eV": {"searched as H⁻ on metal": {"r²SCAN": 1.03, "HSE06": 0.84, "DD-PBE0": 0.44, "HISS": 0.44, "HSE06, relaxed": 0.81}, "searched as a hydroxyl beside two trapped electrons": {"r²SCAN": 0.76, "HSE06": 0.55, "DD-PBE0": 0.17, "HISS": 0.27, "HSE06, relaxed": 0.5}}, "stable_charge_at_the_conduction_edge,_before_any_hop": {"r²SCAN": "+1", "HSE06": "+1", "DD-PBE0": "+1", "HISS": "+1", "HSE06, relaxed": "+1"}, "those_methods_agree_on_it": true, "notes": ["In the first form at −1, it settled outside the places or the bonding that were searched, and the values are for where it went.", "In the second form at −1, in r²SCAN, the highest filled level lies over the conduction edge or within 0.3 eV of it, so in a larger cell the band may take its electrons.", "In the second form at −1, the film doesn't go back once the defect is undone, but in r²SCAN stays 0.36 eV over where it began."], "note_on_the_runs": "A run of rough relaxations has up to four, with the time of all and the steps of the longest.", "run_times": ["rough r²SCAN relaxations of a search, in our DFT code, 34 runs (168 to 169 atoms): 48 to 610 s each on 8 vCPUs (AMD EPYC).", "relaxations with a learned potential, and not DFT, 2 runs (169 atoms): 5 to 6 s each on one shared H100.", "r²SCAN relaxation and single point, in our DFT code, 8 runs (168 to 169 atoms): 166 to 494 s each on 8 vCPUs (AMD EPYC, Intel Xeon).", "single points in HSE06, DD-PBE0, HISS, with the search for lower states, in our DFT code, 4 runs (168 to 169 atoms): 42 to 74 s each on one H200.", "HSE06 relaxation and single point, in our DFT code, 4 runs (168 to 169 atoms): 27 to 42 s each on one H200.", "r²SCAN force constants by finite differences, in our DFT code, 3 runs (169 atoms): 231 to 477 s each on 8 vCPUs (AMD EPYC).", "the molecule H₂ in each method, in our DFT code (2 atoms): 149 s on 8 vCPUs (AMD EPYC).", "rough r²SCAN relaxations of a search, in our DFT code, 27 runs (168 to 169 atoms): 294 to 2,538 s each on 4 vCPUs (AMD EPYC, Intel Xeon).", "single points in HSE06, DD-PBE0, HISS, with the search for lower states, in our DFT code (169 atoms): 51 s on one H100.", "HSE06 relaxation and single point, in our DFT code (169 atoms): 30 s on one H100.", "single points in r²SCAN, HSE06, DD-PBE0, HISS, with the search for lower states, in our DFT code (168 atoms): 142 s on one H200.", "single points in HSE06, with the search for lower states, in our DFT code (168 atoms): 34 s on one H200."]}